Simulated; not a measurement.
{"formula": "VO(PO4)", "space_group": "P4/n", "property": "electronic permittivity and Born charges", "method": {"name": "HSE06 perturbation theory, with the ions held, on the structure from r²SCAN+rVV10", "program": "dft", "known_error": "In our tests of HSE06 on 19 crystals without moments, the electronic permittivity was typically 2% from the measured one, and at worst 35% too low."}, "notes": ["The indices and the reflectance, at normal incidence, hold well below the gap and above the vibrations, and the polarisability is by Clausius and Mossotti's relation. A single permittivity is a mean over directions, and the single index and the reflectance follow from the mean electronic permittivity. The principal indices are listed lowest first, and the birefringence is their spread.", "Tensors have x along a and y in the plane of a and b, and a Born tensor is that of the atom at its site's listed position, with a row for each direction of the field. An element's sites are numbered in the structure's order.", "The structure's stability wasn't tested in HSE06.", "The remaining notes are on the crystal's structure and ground state.", "In our tests on thirteen oxides of pentavalent V, the gap in r²SCAN was from 13% narrower than the measured one to 30% wider, and more often wider."], "structure": {"origin_choice": 2, "cell": {"a": 6.006, "c": 4.243}, "sites": [["V", "2c", 0.25, 0.25, 0.2957], ["P", "2a", 0.25, 0.75, 0], ["O", "2c", 0.25, 0.25, 0.667], ["O", "8g", 0.05, 0.6961, 0.7903]], "relaxed_in": "r²SCAN+rVV10", "starting_structure": "a calculated one from the Materials Project"}, "values": {"electronic_permittivity": 3.99, "refractive_index": 2.0, "principal_refractive_indices": [1.873, 2.055, 2.055], "birefringence": 0.183, "reflectance_below_the_gap": 0.111, "electronic_polarisability_Å3_per_formula_unit": 9.11, "electronic_permittivity_tensor": [[4.22, 0, 0], [0, 4.22, 0], [0, 0, 3.51]], "born_charges_e": [{"site": "V", "mean": 5.27, "tensor": [[5.9, -0.58, 0], [0.58, 5.9, 0], [0, 0, 3.99]]}, {"site": "P", "mean": 5.1, "tensor": [[5.66, 0.97, 0], [-0.97, 5.66, 0], [0, 0, 3.96]]}, {"site": "O1", "mean": -1.24, "tensor": [[-0.5, 0.02, 0], [-0.02, -0.5, 0], [0, 0, -2.71]]}, {"site": "O2", "mean": -2.28, "tensor": [[-4.17, 0.01, -1.42], [0.21, -1.36, 0.01], [-0.75, -0.1, -1.31]]}]}, "ground_state": {"method": "r²SCAN+rVV10", "program": "dft", "energy_above_hull_meV_per_atom": 0, "magnetic_order": "none"}, "run_times": {"this_property": ["HSE06 single point (14 atoms, 45 k-points): 15 s on 16 vCPUs (AMD EPYC).", "HSE06 DFPT permittivity and Born charges with their ground state (14 atoms, 45 k-points): 3.3 min on 16 vCPUs (AMD EPYC).", "Together these used 57 vCPU-minutes."]}}